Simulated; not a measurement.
{"formula": "Cs2Hg6S7", "space_group": "P4_2nm", "property": "the gap and the moments in HISS, a hybrid with two range separations", "method": {"name": "a middle-range hybrid, starting from the crystal as relaxed in r²SCAN+rVV10", "program": "dft", "run_in": "HISS", "in_general": "HISS has exact exchange only at middle range (Lucero et al., 2012). Spin–orbit coupling and zero-point motion are left out. Allowing for those, in our tests it usually beat HSE06 in main-group semiconductors above 1.5 eV (tetrahedral ones mostly within 0.3), copper and silver halides, and wide-gap ionic crystals, though there it stays too narrow. Narrower gaps were too wide, and transition-metal oxides' by up to 3 eV. The DFT code gives the levels and the moments, and our own scripts find the band edges among them.", "caveats": ["The authors of HISS fitted its three parameters partly to the band gaps of a small set of solids, and this crystal may have been among them."]}, "notes": ["The DFT code calculated the crystal as relaxed in r²SCAN+rVV10, with no atom moved, in HISS, which has exact exchange only at middle range, on PBE: at most 36%, where two electrons are 0.8 Å apart, and none where they meet or are far apart."], "structure": {"cell": {"a": 14.006, "c": 4.173}, "sites": [["Cs", "4c", 0.1694, 0.1694, 0], ["Hg", "4c", 0.4014, 0.4014, 0.1083], ["Hg", "8d", 0.0749, 0.652, 0.0085], ["S", "2a", 0, 0, 0.284], ["S", "4c", 0.3163, 0.3163, 0.5061], ["S", "8d", 0.0205, 0.3062, 0.5077]], "relaxed_in": "r²SCAN+rVV10", "starting_structure": "a measured one from the Crystallography Open Database"}, "values": {"band_gap_by_HISS_in_eV": 1.91, "excess_of_the_least_direct_gap_over_the_band_gap_by_HISS_in_eV": 0}, "notes_on_the_results": {"notes": ["Band gap (HISS): 1.91 eV, direct, at Γ. r²SCAN+rVV10's own gap is 0.97 eV, and direct."]}, "run_times": {"this_calculation": ["HISS single point with band energies (30 atoms, 12 k-points, bands at 1 k-point): 3.2 min on 32 vCPUs (AMD EPYC)."]}}